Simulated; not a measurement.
{"formula": "Ag2ZnSnTe4", "space_group": "I-4", "property": "point defect", "of": {"defect": "interstitial H"}, "method": {"name": "r²SCAN+rVV10 supercell at one k-point, searched from several starting structures in PBEsol, corrected for its size, and set against HSE06's band edges", "program": "VASP 6.6.1, with our DFT code for the band edges and the permittivity, and pydefect 0.10.1 for the correction", "known_error": "Hydrogen's levels were 0.07 eV from measured ones on average in eight semiconductors; formation energies were 0.5 eV off for Schottky and Frenkel pairs, nearly all in halides, and a like calculation of neutral oxygen vacancies was 0.8 eV off."}, "notes": ["Charges from +1 to −1 were calculated, in a supercell of 48 atoms whose images lie 11.8 Å apart. There, at one mean-value k-point, away from Γ, VASP relaxed eleven defect structures with PBEsol, and then, with r²SCAN+rVV10, the best at each charge that the defect held. A relaxation stops, often at its first step in the second functional, once it is predicted to gain under 4 meV more in the first or 8 meV in the second, and that gain is counted. One that runs out of steps may have up to 50 meV left. The size correction (after Kumagai and Oba) uses a static permittivity of 11.2 to 11.9 by axis, from our DFT code's perturbation theory with r²SCAN. That functional gives this crystal a direct gap of only 0.45 eV, so the permittivity is a rough one, from a coarse k-mesh that avoids the points of high symmetry.", "H₂ is taken as no richer than at 1000 K and 1 bar, and all else is at 0 K.", "Only its likeliest places were calculated, so a lower one may have been missed. Only the nearest neighbours are listed, so longer bonds may be left out.", "The remaining notes are on the crystal's structure and ground state.", "The ground state's two gaps alone don't show whether spin–orbit coupling has inverted the bands.", "r²SCAN+rVV10 puts Cu's and Ag's filled d levels too high, so such a compound's gap is typically 0.6 to 1.1 eV too narrow, and can close.", "With spin–orbit coupling a gap in r²SCAN+rVV10 is usually too narrow, unless the bands are inverted, so it needn't be nearer the real one than the gap without."], "structure": {"cell": {"a": 6.388, "c": 12.38}, "sites": [["Ag", "2a", 0, 0, 0], ["Ag", "2c", 0, 0.5, 0.25], ["Zn", "2b", 0, 0, 0.5], ["Sn", "2d", 0, 0.5, 0.75], ["Te", "8g", 0.241, 0.2419, 0.3806]], "relaxed_in": "r²SCAN+rVV10", "starting_structure": "a calculated one, made by putting other elements into a structure from the Materials Project or the Crystallography Open Database and relaxing it with the learned potential PET-OMat"}, "values": {"host_band_gap_eV": 0.88, "stable_charges": [1, -1], "transition_levels": [{"charges": "+1/-1", "above_valence_band_eV": 0.6, "below_conduction_band_eV": 0.28}], "formation_energy_with_fermi_level_at_valence_band_top_eV": {"+1": 1.26, "-1": 2.46}, "formation_energy_with_fermi_level_in_mid_gap_eV": 1.7, "growth_for_these_energies": {"favours_the_defect": "most", "chemical_potentials_from_elements_at_0_K_eV": {"H": -0.71}, "in_equilibrium_with": ["H₂ gas at 1000 K and 1 bar"]}}, "ground_state": {"method": "r²SCAN+rVV10", "program": "our DFT code", "energy_above_hull_meV_per_atom": 18, "magnetic_order": "none"}, "notes_on_the_results": {"notes": ["Aligned by the mean electrostatic potential, HSE06's valence-band top lies 0.27 eV below r²SCAN+rVV10's, and its conduction-band bottom 0.19 eV above r²SCAN+rVV10's, whose gap is 0.42 eV with the supercell's settings. These values leave out spin–orbit coupling, which narrows the ground state's gap by 0.18 eV. Unless it is said below, a deep level stays put while those edges move, so its depth changes by that edge's shift.", "The level (+1/−1) takes more than one electron at once (negative U), and there the charge 0 lies 0.27 eV higher by a hydrogen-like estimate.", "At a charge of +1, it has 1 Te at 1.74 Å and 1 Ag at 1.99 Å. At a charge of −1, it has 1 Sn at 1.77 Å, and one Sn atom has moved 0.8 Å towards it."]}, "run_times": {"this_property": ["Our DFT code, r²SCAN single point, 2 runs (8 atoms): 10 s (36 k-points) and 22 s (144 k-points) on 4 vCPUs.", "Our DFT code, r²SCAN single point with band energies, 2 runs (8 atoms, 5×5×5 k-mesh): 15 s (bands at 3 k-points) and 41 s (bands at 80 k-points) on 4 vCPUs.", "Our DFT code, HSE06 single point with band energies (8 atoms, 75 k-points, bands at 1 k-point): 80 s on 16 vCPUs (AMD EPYC).", "Our DFT code, HSE06 single point (8 atoms, 75 k-points): 65 s on 16 vCPUs (AMD EPYC).", "Our DFT code, r²SCAN single point with band energies (8 atoms, 75 k-points, bands at 4 k-points): 7 s on 4 vCPUs (Intel Xeon 6975P-C).", "Our DFT code, r²SCAN DFPT permittivity and Born charges with their ground state (8 atoms, 32 k-points): 1.8 min on 16 vCPUs (AMD EPYC).", "Our DFT code, r²SCAN DFPT Γ-point phonons with their ground state (8 atoms, 32 k-points): 62 min on 4 vCPUs (Intel Xeon Platinum 8488C).", "pydefect, finite-size charge corrections, 11 runs: 2 to 3 s each on 4 vCPUs (AMD EPYC), summing to 31 s.", "Its runs, timed or not, include those on the perfect crystal, and any on an element, but not those behind its hull of competing phases."]}}